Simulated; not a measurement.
{"formula": "Ba2Pt2Ga", "space_group": "C2/c", "property": "electric field gradients and quadrupole couplings", "method": {"name": "r²SCAN", "program": "dft", "known_error": "These runs use's own PAW data, which differ from the ground state's."}, "notes": ["The gradients are for atoms at rest. Vzz is the tensor's principal value of largest size. A coupling is the size of eQVzz/h, for the isotope's tabulated quadrupole moment Q (Stone, IAEA, INDC(NDS)-0833, 2021).", "Spin–orbit coupling is left out, which can move the gradients at and beside Pt. In our tests it moved some heavy elements' by next to nothing, and Bi's in Bi₂Se₃ by over half.", "We haven't compared a gradient at Pt with measurement, so the known error doesn't cover it."], "caution": "Some of these results are doubtful; see the notes after them.", "structure": {"cell": {"a": 10.255, "b": 6.284, "c": 8.183, "beta": 101.9}, "sites": [["Ba", "8f", 0.1489, 0.132, 0.146], ["Pt", "8f", 0.1269, 0.3718, 0.5031], ["Ga", "4e", 0, 0.6086, 0.25]], "relaxed_in": "r²SCAN", "starting_structure": "a calculated one from the Alexandria database"}, "values": {"sites": {"Ba": {"Vzz_1e21_V_per_m2": 14.0, "asymmetry": 1.0, "isotope": "137Ba", "quadrupole_coupling_size_MHz": 80.2, "highest_NQR_line_MHz": 46.2}, "Pt": {"Vzz_1e21_V_per_m2": 33.3, "asymmetry": 0.51, "Vzz_axis": "at 89° to its shortest bond (to Ga)"}, "Ga": {"Vzz_1e21_V_per_m2": -2.92, "asymmetry": 0.29, "isotope": "69Ga", "quadrupole_coupling_size_MHz": 12.1, "highest_NQR_line_MHz": 6.11}}}, "ground_state": {"method": "r²SCAN", "program": "dft", "energy_above_hull_meV_per_atom": 65, "magnetic_order": "none"}, "notes_on_the_results": {"notes": ["By Löwdin's projections in the DFT code, Pt's d orbitals hold 9.08 electrons, and dxy + dx²−y² − (dxz + dyz)/2 − dz² is −0.13, with z along the axis of Vzz. These counts move charge from anions to cations, so they compare only between sites with like neighbours, and to about 0.03 electron. A positive imbalance makes Vzz more positive, but uneven p orbitals, which aren't counted, often outweigh it.", "The gradient at Pt is what is left of large parts that cancel.", "At Ba and Ga, a coarser mesh of k-points may change the gradient by up to a quarter, or by 0.04 × 10²¹ V/m² where it is small.", "Where the asymmetry is near 1, Vzz's sign and axis say little."]}, "run_times": {"this_property": ["r²SCAN single point with electric field gradients (10 atoms, 1,568 k-points): 50 s on 16 vCPUs (Intel Xeon).", "r²SCAN single point with electric field gradients on a coarser k-mesh as a check (10 atoms, 784 k-points): 1.7 min on 4 vCPUs (Intel Xeon).", "r²SCAN single point (10 atoms, 320 k-points): 18 s on 16 vCPUs (AMD EPYC).", "Together these used 25 vCPU-minutes."]}}